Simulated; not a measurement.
{"formula": "Ba2SrLaS4", "space_group": "P2/m", "property": "Bader charges", "method": {"name": "r²SCAN+rVV10, with Bader's analysis of the density", "program": "our DFT code", "known_error": "In our tests on over 100 crystals, our DFT code's and VASP's mean charges of an element differed by 0.01 e in the median, and by about 0.3 e at most, in perchlorates, where our DFT code's match a calculation with all the electrons."}, "notes": ["A Bader charge is not an oxidation state: in a salt it's usually smaller, and in an alloy it also counts how the atoms share the space.", "Our own script averages the atoms' charges, and gives any maximum of the density on a bond between two like atoms of a non-metal or metalloid to those atoms.", "Electrons between the atoms, as in an electride, count as an atom's unless the density has a maximum there."], "structure": {"cell": {"a": 7.483, "b": 4.316, "c": 7.588, "beta": 109.17}, "sites": [["Ba", "1a", 0, 0, 0], ["Ba", "1e", 0.5, 0.5, 0], ["Sr", "1f", 0, 0.5, 0.5], ["La", "1g", 0.5, 0, 0.5], ["S", "2m", 0.2489, 0, 0.7294], ["S", "2n", 0.262, 0.5, 0.2728]], "relaxed_in": "r²SCAN+rVV10", "starting_structure": "a calculated one from the Alexandria database"}, "values": {"mean_charges_e": {"Ba": 1.35, "Sr": 1.49, "La": 1.79, "S": -1.5}, "mean_basin_volumes_Å3": {"Ba": 27.5, "Sr": 19.0, "La": 22.7, "S": 33.7}}, "ground_state": {"method": "r²SCAN+rVV10", "program": "our DFT code", "energy_above_hull_meV_per_atom": 27, "magnetic_order": "none"}, "run_times": {"this_property": ["Our DFT code, r²SCAN+rVV10 single point with Bader charges (8 atoms, 384 k-points): 12 s on 16 vCPUs (AMD EPYC)."]}}